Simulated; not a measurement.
{"formula": "Sc3P2Se", "space_group": "P-3m1", "property": "Bader charges", "method": {"name": "r²SCAN, with Bader's analysis of the density", "program": "our DFT code", "known_error": "In our tests on over 100 crystals, our DFT code's and VASP's mean charges of an element differed by 0.01 e in the median, and by about 0.3 e at most, in perchlorates, where our DFT code's match a calculation with all the electrons."}, "notes": ["A Bader charge is not an oxidation state: in a salt it's usually smaller, and in an alloy it also counts how the atoms share the space.", "Our own script averages the atoms' charges, and gives any maximum of the density on a bond between two like atoms of a non-metal or metalloid to those atoms.", "Electrons between the atoms, as in an electride, count as an atom's unless the density has a maximum there."], "caution": "The crystal's structure or ground state is in some doubt; see the notes after the results.", "values": {"mean_charges_e": {"Sc": 1.69, "P": -1.83, "Se": -1.39}, "mean_basin_volumes_Å3": {"Sc": 10.8, "P": 27.2, "Se": 29.2}}, "structure": {"cell": {"a": 3.785, "c": 9.351}, "sites": [["Sc", "1a", 0, 0, 0], ["Sc", "2d", "1/3", "2/3", 0.3127], ["P", "2d", "1/3", "2/3", 0.8364], ["Se", "1b", 0, 0, 0.5]], "relaxed_in": "r²SCAN", "starting_structure": "a calculated one from the Open Quantum Materials Database"}, "ground_state": {"method": "r²SCAN", "program": "our DFT code", "energy_above_hull_meV_per_atom": 9, "magnetic_order": "none"}, "notes_on_the_results": {"notes": ["The remaining notes are on the crystal's structure and ground state.", "The crystal lies 9 meV per atom above another structure of this formula, one built by analogy with a form of Sc₃P₂Te, in space group P6_3/mmc."]}, "run_times": {"this_property": ["Our DFT code, r²SCAN single point with Bader charges (6 atoms, 882 k-points): 14 s on 4 vCPUs (AMD EPYC)."]}}